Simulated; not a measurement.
{"formula": "C14H14BrNO2", "space_group": "Cc", "property": "relaxed structure and formation energy", "method": {"name": "r²SCAN+rVV10", "program": "dft", "known_error": "On molecular and organic crystals with hydrogen in our tests, none with a Hubbard U, it put 14 formation energies 0.1 eV per atom below their measured enthalpies, and made volumes 5% too small, on average. Its competing phases and elements may have used any of our builds. Put on one zero, their energies agreed within 0.13 meV per atom in nine of ten, but about one magnetic run in fifty ended in another state."}, "notes": ["The hull is built from a list of measured and predicted phases of these elements, in the same method. Most of those were relaxed by a learned potential and then loosely by DFT, which in a few left the potential's cell as it was.", "The formation energy leaves out zero-point energy, which matters with so much hydrogen.", "The cohesive energy is relative to free atoms, and not to free molecules.", "An organic compound can lie far above the hull and still keep, since its bonds change only over high barriers.", "The groups are judged by their atoms' distances, and leave out bonds to metals.", "A label such as C1 counts that element's sites, in the structure's order.", "The formation energy is relative to graphite, H₂ molecules, O₂ molecules, N₂ molecules and solid Br₂.", "Our list of phases has no other structure of this formula, so none was compared.", "In a crystal of molecules, the gap in r²SCAN+rVV10 was typically 35 to 45% narrower than by G₀W₀ in our tests."], "values": {"formation_energy_eV_per_atom": -0.155, "energy_above_hull_meV_per_atom": 218, "cohesive_energy_eV_per_atom": 4.92, "band_gap_eV": 4.54, "gap_is_direct": true, "least_direct_gap_eV": 4.54, "density_g_per_cm3": 1.62, "volume_Å3_per_atom": 9.84, "magnetic_order": "none", "covalent_groups_of_non_metals_per_formula_unit": {"C14H14BrNO2": 1}, "dimensions_of_bonding": 0, "is_polar": true, "nearest_neighbours_Å": {"C–H": 1.08, "C–O": 1.21, "C–C": 1.39, "C–N": 1.39, "C–Br": 1.97}, "neighbours": {"C1 and C8": "1 O at 1.21 to 1.22 Å, 1 N at 1.39 Å and 1 C at 1.50 Å", "C2": "3 C (1 at 1.39, 1 at 1.40 and 1 at 1.51 Å)", "C3": "2 H at 1.09 Å (109° apart), 1 N at 1.45 Å and 1 C at 1.51 Å (N–C–C 115°)", "C4, C6, C10, C12 and C14": "1 H at 1.08 to 1.09 Å and 2 C at 1.39 to 1.40 Å (C–C–C 120°)", "C5": "2 H at 1.09 Å (110° apart), 1 C at 1.50 Å and 1 Br at 1.97 Å (C–C–Br 110°)", "C7, C9 and C11": "1 H at 1.09 Å and 3 C at 1.50 to 1.57 Å", "C13": "2 H at 1.09 Å (110° apart) and 2 C at 1.55 Å (C–C–C 89°)", "H1, H2, H3, H4, H5, H6, H7, H8, H9, H10, H11, H12, H13 and H14": "1 C at 1.08 to 1.09 Å", "O1 and O2": "1 C at 1.21 to 1.22 Å", "N": "3 C (2 at 1.39 and 1 at 1.45 Å)", "Br": "1 C at 1.97 Å"}, "lowest_mixture_of_other_formulas": [{"formula": "C", "share_of_atoms": 0.391}, {"formula": "CH4", "space_group": "I-43m", "share_of_atoms": 0.234, "formation_energy_eV_per_atom": -0.258, "structure_is_from": "the Materials Project"}, {"formula": "H2O", "space_group": "R-3", "share_of_atoms": 0.188, "formation_energy_eV_per_atom": -1.067, "structure_is_from": "the Materials Project"}, {"formula": "NH4Br", "space_group": "P-43m", "share_of_atoms": 0.188, "formation_energy_eV_per_atom": -0.6, "structure_is_from": "the Materials Project"}], "energy_above_that_mixture_meV_per_atom": 218}, "structure": {"cell": {"a": 6.193, "b": 17.502, "c": 11.996, "beta": 104.3}, "sites": [["C", "4a", 0, 0.0039, 0], ["C", "4a", 0.0253, 0.1966, 0.9966], ["C", "4a", 0.0848, 0.1343, 0.0854], ["C", "4a", 0.1196, 0.2707, 0.8453], ["C", "4a", 0.1447, 0.371, 0.2233], ["C", "4a", 0.1621, 0.2099, 0.9222], ["C", "4a", 0.1848, 0.4743, 0.0752], ["C", "4a", 0.2569, 0.4446, 0.6001], ["C", "4a", 0.2998, 0.4193, 0.1756], ["C", "4a", 0.3006, 0.1945, 0.4158], ["C", "4a", 0.334, 0.4415, 0.0015], ["C", "4a", 0.3416, 0.256, 0.4917], ["C", "4a", 0.4188, 0.3783, 0.0928], ["C", "4a", 0.4412, 0.1806, 0.3435], ["H", "4a", 0.0236, 0.3412, 0.1561], ["H", "4a", 0.0049, 0.4682, 0.0453], ["H", "4a", 0.0988, 0.1282, 0.6236], ["H", "4a", 0.0651, 0.1551, 0.168], ["H", "4a", 0.1622, 0.1561, 0.4144], ["H", "4a", 0.2278, 0.2819, 0.7884], ["H", "4a", 0.2316, 0.3308, 0.2883], ["H", "4a", 0.2571, 0.1163, 0.0944], ["H", "4a", 0.2585, 0.4224, 0.9142], ["H", "4a", 0.2339, 0.2669, 0.549], ["H", "4a", 0.3038, 0.1728, 0.926], ["H", "4a", 0.3437, 0.3232, 0.0634], ["H", "4a", 0.417, 0.4492, 0.2451], ["H", "4a", 0.4156, 0.1314, 0.2872], ["O", "4a", 0.1565, -0.0023, 0.4557], ["O", "4a", 0.1796, 0.396, 0.6513], ["N", "4a", 0.4473, 0.4339, 0.56], ["Br", "4a", 0.4667, 0.0641, 0.8013]], "relaxed_in": "r²SCAN+rVV10", "before_relaxation": {"source": "a measured one from the Crystallography Open Database", "space_group": "Cc", "cell": {"a": 6.363, "b": 17.543, "c": 12.507, "beta": 104.34}, "sites": [["C", "4a", 0, 0.0012, 0], ["C", "4a", 0.0357, 0.1956, 0.9894], ["C", "4a", 0.089, 0.1315, 0.0727], ["C", "4a", 0.12, 0.2654, 0.8425], ["C", "4a", 0.134, 0.3773, 0.2152], ["C", "4a", 0.173, 0.2055, 0.9186], ["C", "4a", 0.194, 0.481, 0.0752], ["C", "4a", 0.268, 0.4418, 0.5974], ["C", "4a", 0.289, 0.4227, 0.1734], ["C", "4a", 0.317, 0.1976, 0.4032], ["C", "4a", 0.33, 0.4444, 0.005], ["C", "4a", 0.357, 0.2572, 0.4828], ["C", "4a", 0.408, 0.3812, 0.0953], ["C", "4a", 0.451, 0.1882, 0.3342], ["H", "4a", 0.0368, 0.3512, 0.1542], ["H", "4a", 0.0368, 0.4764, 0.0443], ["H", "4a", 0.0645, 0.1208, 0.6237], ["H", "4a", 0.086, 0.1522, 0.1443], ["H", "4a", 0.1995, 0.1651, 0.398], ["H", "4a", 0.2083, 0.2732, 0.7946], ["H", "4a", 0.2116, 0.339, 0.2659], ["H", "4a", 0.2361, 0.1151, 0.0772], ["H", "4a", 0.2477, 0.4254, 0.9332], ["H", "4a", 0.266, 0.2645, 0.5296], ["H", "4a", 0.2922, 0.1742, 0.9219], ["H", "4a", 0.3503, 0.3309, 0.0726], ["H", "4a", 0.3933, 0.4481, 0.2339], ["H", "4a", 0.4253, 0.1495, 0.2817], ["O", "4a", 0.149, 0.0001, 0.4572], ["O", "4a", 0.205, 0.392, 0.6468], ["N", "4a", 0.454, 0.4344, 0.5545], ["Br", "4a", 0.4642, 0.0583, 0.7916]]}}, "measured": ["Measured at an unlisted temperature: a = 6.363 Å, b = 17.543 Å, c = 12.507 Å and β = 104.34° (Skalenko et al., The Journal of organic chemistry, 2018; COD 4035848). The relaxed volume is 6.8% smaller. In the measured cell, the relaxed fractional coordinates put every atom but H within 0.16 Å of its measured place, and every H within 0.34 Å. A measured place of H is often rough, above all where it was found with X-rays, which hardly see H and put it too near the atom that it is bonded to. One C atom's nearest C in the measured crystal lies at 1.44 Å, and in the relaxed one those two lie 1.50 Å apart. Either the calculation or the measurement may be at fault, since published coordinates are often much less sure than the cell."], "notes_on_the_results": {"notes": ["DFT reaches this structure both by itself and after a learned potential has taken the relaxation's first steps. No distortion of lower symmetry was looked for, except any that an order of spins or orbitals brings, so the crystal may be unstable against one.", "Its volume ends 7% smaller than in the measured structure from which it began. The calculation leaves out thermal and zero-point expansion.", "The strongest bonds, judged by their lengths, form separate C₁₄H₁₄O₂NBr groups, and the shortest contact between those is H–O at 2.24 Å. Between atoms other than H it is O–Br at 3.17 Å.", "No moments survive from a start with parallel spins.", "The band gap is direct, at the zone-boundary point k = (0, 1, 0). Here k is in the reciprocal axes of the conventional cell."]}, "run_times": {"relaxation_and_ground_state": ["The learned potential PET-MAD, first guess at the structure, which DFT may not use (64 atoms): 51 s on 4 vCPUs (AMD EPYC).", "r²SCAN+rVV10 single point, 2 runs (64 atoms, 16 k-points, spin-polarised): 17 to 19 s each on 16 vCPUs (AMD EPYC).", "r²SCAN+rVV10 relaxation, 4 runs (64 atoms): from 14 s (12 k-points, 3 steps) to 53 s (16 k-points, 14 steps) on 16 vCPUs (AMD EPYC), summing to 2.1 min.", "r²SCAN+rVV10 single point with band energies, 2 runs (64 atoms, 16 k-points, bands at 59 k-points): 37 to 44 s each on 16 vCPUs (AMD EPYC).", "Together these used 69 vCPU-minutes."]}}